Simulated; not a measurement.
{"formula": "SrAlSiH", "space_group": "P3m1", "property": "lattice thermal conductivity", "of": {"temperature_K": 300}, "method": {"name": "the phonons' Boltzmann equation with three-phonon, four-phonon and isotope scattering, and wave-like tunnelling between branches, on forces from r²SCAN", "program": "The DFT code, phono3py 4.13 and FourPhonon 1.3, with our own scripts for the force constants", "known_error": "In our test of r²SCAN near 300 K on 44 crystals that are bonded in three dimensions, it lay typically 13% above single crystals' measured values and 50% above polycrystals', and one in ten was off by a factor of 2. None of those was a metal or a magnet, or held hydrogen."}, "notes": ["The crystal is taken as perfectly ordered, and any mixing of its elements on one kind of site, as in a solid solution, would usually lower the conductivity, and greatly if their masses differ widely.", "The conductivity is a mean over directions, for the perfect lattice as it is at 0 K, whether or not that survives to this temperature.", "The force constants were fitted to the forces in 150 randomly displaced supercells, with Born charges found by perturbation theory with r²SCAN.", "The strongest bonds set the cubic forces' share, which says little of a loosely held atom.", "The carriers' medians are weighted by the heat that each mode carries, and that of the free path needn't be the product of the other two. These medians follow whichever modes still carry the heat, so more scattering can raise them.", "Branches are counted from the lowest at each wavevector.", "The phonons' mesh has 3,757 wavevectors, and a listed mode's share of the heat is that of all its equivalent wavevectors together. The modes nearest Γ also stand for the longer waves that the mesh misses, so their shares, and those of the lowest frequencies, depend on the mesh.", "Tunnelling between branches is in the conductivity, and is left out of the shares of the heat and of the medians.", "The grains' walls are taken to scatter every phonon. The values by axis within one grain include tunnelling.", "Hydrogen's zero-point motion is large, and its effect on the force constants is left out. In our test, r²SCAN gave LiH 1.5 times its measured conductivity, and NaH 3 times a pressed pellet's.", "Wavevectors q are in the reciprocal axes of the conventional cell."], "values": {"conductivity_W_per_m_K": 9.7, "conductivity_by_axis_W_per_m_K": {"a": 11, "b": 11, "c": 6.8}, "isotopically_pure_conductivity_W_per_m_K": 9.9, "conductivity_in_100_nm_grains_W_per_m_K": 6.1, "conductivity_by_axis_within_one_100_nm_grain_W_per_m_K": {"a": 7.3, "b": 7.3, "c": 3.8}, "frequency_below_which_heat_is_carried_in_100_nm_grains_cm-1": {"50%": 97, "90%": 296}, "percent_of_heat_by_the_lowest_three_branches_in_100_nm_grains": 62, "lattice_thermal_diffusivity_mm2_per_s": 6.2, "isochoric_heat_capacity_MJ_per_m3_K": 1.57, "heat_carriers": {"median_free_path_nm": 32, "median_speed_km_per_s": 3.0, "median_lifetime_ps": 13, "percent_of_heat_capacity_that_carries_half_the_heat": 2.2}, "frequency_below_which_heat_is_carried_cm-1": {"50%": 79, "90%": 212}, "percent_of_heat_by_frequency_cm-1": {"0 to 50": 34, "50 to 100": 33, "100 to 150": 8, "150 to 200": 13, "200 to 250": 3, "250 to 300": 2, "300 to 350": 2, "over 350": 4}, "percent_of_heat_by_branch": {"1": 22, "2": 23, "3": 29, "4": 2, "5": 9, "6": 6, "7 to 12": 8}, "modes_that_carry_the_most_heat": [{"branch": 3, "at": "q = (1/17, 0, 0)", "equivalent_wavevectors": 6, "frequency_cm-1": 37, "speed_km_per_s": 6.7, "lifetime_ps": 100, "percent_of_heat": 7.2}, {"branch": 3, "at": "q = (1/17, 0, 1/13)", "equivalent_wavevectors": 6, "frequency_cm-1": 41, "speed_km_per_s": 5.5, "lifetime_ps": 73, "percent_of_heat": 3.1}, {"branch": 2, "at": "q = (1/17, 0, 0)", "equivalent_wavevectors": 6, "frequency_cm-1": 22, "speed_km_per_s": 4.1, "lifetime_ps": 73, "percent_of_heat": 2.0}, {"branch": 2, "at": "q = (1/17, 1/17, 1/13)", "equivalent_wavevectors": 12, "frequency_cm-1": 42, "speed_km_per_s": 4.2, "lifetime_ps": 41, "percent_of_heat": 1.7}, {"branch": 3, "at": "q = (0, 0, 1/13)", "equivalent_wavevectors": 2, "frequency_cm-1": 25, "speed_km_per_s": 4.8, "lifetime_ps": 120, "percent_of_heat": 1.6}, {"branch": 2, "at": "q = (0, 1/17, 1/13)", "equivalent_wavevectors": 6, "frequency_cm-1": 24, "speed_km_per_s": 3.2, "lifetime_ps": 110, "percent_of_heat": 1.6}, {"branch": 1, "at": "q = (1/17, 1/17, 1/13)", "equivalent_wavevectors": 12, "frequency_cm-1": 35, "speed_km_per_s": 3.3, "lifetime_ps": 57, "percent_of_heat": 1.4}, {"branch": 1, "at": "q = (1/17, 0, 1/13)", "equivalent_wavevectors": 6, "frequency_cm-1": 26, "speed_km_per_s": 3.5, "lifetime_ps": 72, "percent_of_heat": 1.3}], "heat_capacity_weighted_anharmonic_linewidth_percent_of_frequency": 0.83, "cubic_forces_at_classical_thermal_displacements_percent_of_harmonic": 19, "four_phonon_percent_of_heat_carrying_phonons_scattering": 8, "tunnelling_percent_of_conductivity": 1}, "structure": {"cell": {"a": 4.217, "c": 4.973}, "sites": [["Sr", "1a", 0, 0, 0], ["Al", "1b", "1/3", "2/3", 0.459], ["Si", "1c", "2/3", "1/3", 0.5534], ["H", "1b", "1/3", "2/3", 0.1099]], "relaxed_in": "r²SCAN", "starting_structure": "a calculated one from the Materials Project"}, "ground_state": {"method": "r²SCAN", "program": "dft", "energy_above_hull_meV_per_atom": 0, "magnetic_order": "none"}, "notes_on_the_results": {"notes": ["The conductivity would be 1% lower in the relaxation-time approximation.", "Our own correction for the longest sound waves, which phono3py's mesh samples poorly, gives 9% of the conductivity.", "No value is given without four-phonon scattering, since it came out over three times as high or unphysical, as can happen where a mode has almost no three-phonon decay on the mesh.", "By the fitted force constants, the lowest optical mode at Γ is 151 cm⁻¹, moving the atoms mostly perpendicular to c, with 39% of its kinetic energy on Sr, 32% on Si and 29% on Al; and the lowest mode of the waves that double the cell, at L, is 91 cm⁻¹, moving the atoms mostly along c, with 89% of its kinetic energy on Sr. A mode can be low because its atoms are heavy, so these shares needn't show which atom is held most loosely.", "A separate calculation of its harmonic spectrum, by frozen waves, found no imaginary mode at its own wavevectors.", "The remaining notes are on the crystal's structure and ground state.", "At its size, the gap in r²SCAN is typically 20 to 40% too narrow, by our tests, and can be under half the real one."]}, "run_times": {"this_property": ["Drawing of randomly displaced supercells: 1 s on 4 vCPUs (Intel Xeon).", "r²SCAN single point, 148 runs: from 6 s (16 atoms, 18 k-points) to 17 s (32 atoms, 12 k-points) on 4 vCPUs (AMD EPYC), summing to 28 min.", "r²SCAN single point, 6 runs (32 atoms): from 6 s (18 k-points) to 14 s (36 k-points) on 16 vCPUs (AMD EPYC), summing to 64 s.", "r²SCAN DFPT permittivity and Born charges with their ground state (4 atoms, 448 k-points, further k-points of its own for the field's response): 34 s on 4 vCPUs (AMD EPYC).", "phono3py and FourPhonon, phonon Boltzmann transport with three-phonon scattering and randomly sampled four-phonon processes, after a fit of force constants to given forces (4 atoms, 3,757 three-phonon q-points): 4.1 min on 16 vCPUs (AMD EPYC).", "Together these used 3.3 vCPU-hours."]}}